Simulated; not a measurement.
{"formula": "TmCuS2", "space_group": "Pnma", "property": "electronic permittivity and Born charges", "method": {"name": "HSE06 perturbation theory, with the ions held, on the structure from r²SCAN", "program": "our DFT code", "known_error": "In our tests of HSE06 on 19 crystals without moments, the electronic permittivity was typically 2% from the measured one, and at worst 35% too low, but no tested crystal had 4f in the core."}, "notes": ["The indices and the reflectance, at normal incidence, hold well below the gap and above the vibrations, and the polarisability is by Clausius and Mossotti's relation. A single permittivity is a mean over directions, and the single index and the reflectance follow from the mean electronic permittivity. The principal indices are listed lowest first, and the birefringence is their spread.", "Tensors have x along a and y in the plane of a and b, and a Born tensor is that of the atom at its site's listed position, with a row for each direction of the field. An element's sites are numbered in the structure's order.", "The structure's stability wasn't tested in HSE06.", "The remaining notes are on the crystal's structure and ground state.", "Tm is calculated as trivalent, with its 4f electrons held in the core, so their moment and levels are left out. Its PAW file is pslibrary's, regenerated with an added f projector that was set by agreement with VASP.", "Tm's empty 4f level may really lie below the conduction band, and narrow the gap.", "r²SCAN puts Cu's and Ag's filled d levels too high, so such a compound's gap is typically 0.6 to 1.1 eV too narrow, and can close."], "values": {"electronic_permittivity": 6.32, "refractive_index": 2.51, "principal_refractive_indices": [2.43, 2.553, 2.558], "birefringence": 0.127, "reflectance_below_the_gap": 0.186, "electronic_polarisability_Å3_per_formula_unit": 12.2, "electronic_permittivity_tensor": [[5.91, 0, 0], [0, 6.54, 0], [0, 0, 6.52]], "born_charges_e": [{"site": "Tm", "mean": 4.01, "tensor": [[3.93, 0, -0.23], [0, 4.29, 0], [-0.35, 0, 3.8]]}, {"site": "Cu", "mean": 0.7, "tensor": [[0.6, 0, 0.02], [0, 0.81, 0], [0, 0, 0.67]]}, {"site": "S1", "mean": -2.38, "tensor": [[-2.52, 0, 1.02], [0, -2.42, 0], [0.95, 0, -2.21]]}, {"site": "S2", "mean": -2.32, "tensor": [[-2.02, 0, 0.27], [0, -2.68, 0], [0.1, 0, -2.26]]}]}, "structure": {"cell": {"a": 13.21, "b": 3.896, "c": 6.201}, "sites": [["Tm", "4c", 0.1342, 0.25, 0.0001], ["Cu", "4c", 0.455, 0.25, 0.8798], ["S", "4c", 0.2948, 0.25, 0.7391], ["S", "4c", 0.4602, 0.25, 0.2575]], "relaxed_in": "r²SCAN", "starting_structure": "a calculated one from the Materials Project"}, "ground_state": {"method": "r²SCAN", "program": "our DFT code", "energy_above_hull_meV_per_atom": 0, "magnetic_order_without_4f_moments": "none"}, "notes_on_the_results": {"notes": ["The field's first k-mesh was too coarse, so HSE06's response is from a finer one.", "The remaining notes are on the crystal's structure and ground state.", "The crystal's relaxation began in space group P2_12_12_1 with 16 atoms in the primitive cell, and ended within 0.03 Å of the higher symmetry of space group Pnma."]}, "run_times": {"this_property": ["Our DFT code, HSE06 single point (16 atoms, 12 k-points): 36 s on 16 vCPUs (AMD EPYC).", "Our DFT code, HSE06 DFPT permittivity and Born charges with their ground state (16 atoms, 12 k-points): 16 min on 16 vCPUs (AMD EPYC).", "Our DFT code, HSE06 DFPT permittivity and Born charges with their ground state (16 atoms, 64 k-points): 33 min on 32 vCPUs (AMD EPYC).", "Our DFT code, r²SCAN DFPT permittivity and Born charges with their ground state (16 atoms, 12 k-points): 3.2 min on 4 vCPUs (Intel Xeon).", "Our DFT code, r²SCAN DFPT permittivity and Born charges with their ground state (16 atoms, 48 k-points, 384-point k-mesh for the field's response in a reduced basis): 3.5 min on 16 vCPUs (AMD EPYC).", "Together these used 23 vCPU-hours."]}}